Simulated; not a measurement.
{"material": "amorphous SiO₂/largely crystalline HfO₂ with an oxide layer of 75% Ga and 25% Sm", "family": "dipole layers between amorphous silica and largely crystalline hafnia", "design": {"dopant": "Ga", "codopant": "Sm", "share": 25}, "added_cations_1e14_per_cm2": {"Ga": 5.44, "Sm": 1.81}, "method": "Learned potentials made this structure. NEP89 quenched the two films, and PET-MAD relaxed them, and then, with every mass set to 25 u, melted the middle of the stack at 5000 K, held it at 3200 K for 4.5 ps, cooled it to 1400 K in 9 ps and then to 100 K, and relaxed it. r²SCAN in our DFT code at 500 eV (PAW, Γ point, dipole correction) then relaxed it for up to 12 steps, towards 0.12 eV/Å. Atoms tagged 0 stayed where the potentials put them, and those tagged 2 moved as one body. The undoped stacks' and crystalline oxides' values were calculated beforehand in our DFT code, with the same PAW files. A threshold shift is the vacuum step of a blank, which is the same stack with a layer of HfO₂, less this stack's. The learned potential is poor for open 4f shells, so it melted Y in place of Sm, and only the DFT relaxation tells the two apart. There Sm is trivalent, with its 4f electrons held in the core, so their levels are left out of the gap.", "check_against_measurements": "This method missed its check: for six elements, differences between mean shifts were 0.32 V off, where 0.25 was allowed and predicting no change gives 0.44. That supports a large change's direction, and not its size. The other quantities are unchecked. No measured shift was compared for Ga. No measured shift was compared for Sm.", "limits": "There is no silicon channel, gate metal or fixed charge, and the layer was put at the interface by hand. The potentials have no explicit long-range electrostatics. PET-MAD's energies favour large dipoles more than r²SCAN's do, so it probably exaggerates differences between layers. The slab's free faces can set its gap. The melt's height is fixed by an assumed volume for each oxide, which the added thickness mostly repeats.", "note": "This is one small glass. Its step scatters from glass to glass by 0.6 to 1.2 V, depending on the layer, so only the mean of many is a prediction. A state's shares are as our DFT code divides it among the atoms, and another division would give other shares.", "caution": "Some of these results are doubtful; see the notes after them.", "zero_of_the_shifts": "The blank only adds HfO₂ to HfO₂, which should shift nothing, yet its vacuum step lies 0.26 ± 0.05 V from that of the stack with no layer, for an unknown cause. So the zero of these shifts is unsure by about that much, and those from the blank were mostly more negative than the measured ones. This layer's mean shift is negative from the blank and positive from the stack with no layer, so the calculation doesn't show which way it moves a threshold.", "threshold_shift_of_all_cells_V": {"mean": -0.118, "standard_error": 0.086, "cells": 127, "mean_from_the_stack_with_no_layer": 0.145}, "r2SCAN": {"vacuum_step_hafnia_less_silica_eV": -2.792, "slab_gap_eV": 3.789, "highest_filled_state_shares": {"O": 0.96, "Si": 0.03, "Hf": 0.0, "Ga": 0.01, "Sm": 0.0}, "lowest_empty_state_shares": {"O": 0.43, "Si": 0.0, "Hf": 0.54, "Ga": 0.02, "Sm": 0.01}, "threshold_shift_V": 1.563, "largest_force_left_eV_per_angstrom": 0.023, "dopants": {"Ga": {"effective_coordination_number": 4.0, "oxygen_bond_angstrom": 1.866, "share_of_its_oxygens_on_Si": 0.5, "share_of_its_oxygens_on_Hf": 0.28}, "Sm": {"effective_coordination_number": 4.99, "oxygen_bond_angstrom": 2.283, "share_of_its_oxygens_on_Si": 0.36, "share_of_its_oxygens_on_Hf": 0.27}}, "Si_O_Si_bridges": 43, "oxygens_on_one_Si": 10, "O_O_bonds": 0}, "structure_from_the_learned_potentials": {"cell_angstrom": [10.5, 10.5, 29.0], "elements": "O Si O O Si Si O O O O O Si O Si O Si O O Si O O O O Si Si O Si O Si O Si O O O Si Si O O Si O O O Si O Si O Si Si Si O O O Si Si O O O Si O O O O O O O Si O O O O O O O O O Hf Hf O O O O O O O O Hf O O O O O O O Hf O O O O O O Hf Hf O O O O Hf O Hf Hf O O O Hf Hf O O O O Hf O O O Hf O Hf O O O Hf Hf Hf O Hf O Hf O Hf Hf Hf Hf O O Hf Ga O Ga Ga O O O O Sm Ga O Ga O O Sm O O O Ga O", "tags": "10000011001001100010110110111100101010111001000100110000111000100000101021221112222212211222121221111221111112211112122111212222222222111122111111111111111111111111", "positions_angstrom": [[8.42, 9.337, 9.714], [5.124, 1.172, 6.319], [5.323, 3.706, 8.657], [8.865, 1.651, 6.022], [7.66, 2.62, 6.541], [10.136, 1.412, 6.992], [4.396, 5.313, 12.438], [3.933, 0.35, 10.587], [8.237, 4.099, 6.289], [4.528, 6.225, 8.663], [0.302, 6.809, 12.898], [8.641, 9.618, 8.149], [7.549, 8.554, 5.298], [0.98, 3.077, 12.237], [6.349, 6.669, 13.968], [0.167, 6.698, 8.683], [8.772, 8.165, 7.447], [3.753, 8.69, 9.124], [2.926, 10.051, 9.573], [9.89, 0.076, 7.871], [8.677, 3.489, 9.941], [4.275, 2.712, 11.757], [0.75, 8.021, 7.887], [9.777, 6.585, 11.639], [0.444, 0.307, 11.327], [2.434, 0.303, 8.183], [7.44, 8.404, 10.637], [8.348, 7.309, 11.411], [3.624, 4.186, 11.626], [3.3, 4.432, 10.059], [5.025, 7.752, 8.708], [9.002, 6.321, 5.479], [6.164, 1.679, 10.344], [10.246, 2.674, 8.021], [9.262, 9.715, 13.751], [6.013, 2.256, 8.854], [9.998, 9.896, 12.296], [3.163, 4.462, 7.26], [10.018, 2.64, 9.665], [0.261, 3.578, 13.691], [6.648, 9.215, 11.741], [3.552, 1.296, 5.939], [1.809, 5.321, 6.958], [1.136, 1.449, 12.315], [9.44, 5.14, 6.507], [1.423, 5.681, 8.511], [2.34, 0.419, 6.573], [8.279, 3.928, 11.443], [8.935, 7.883, 5.839], [7.305, 10.165, 7.425], [1.571, 9.929, 10.512], [7.201, 5.554, 16.546], [4.047, 4.688, 8.652], [1.264, 8.144, 6.338], [5.156, 1.198, 7.957], [0.493, 4.634, 6.237], [6.301, 7.764, 9.682], [4.95, 1.318, 11.384], [9.065, 5.612, 14.893], [9.471, 5.82, 7.985], [0.996, 1.225, 6.168], [10.416, 8.448, 5.434], [9.4, 5.025, 11.894], [2.024, 6.709, 6.091], [6.22, 2.295, 5.829], [6.49, 9.203, 6.376], [7.465, 2.416, 8.145], [5.609, 8.139, 7.232], [0.024, 6.958, 10.246], [2.268, 9.375, 6.051], [10.039, 1.114, 10.24], [5.518, 10.246, 5.642], [4.365, 5.11, 23.652], [0.242, 5.097, 19.968], [6.849, 10.359, 21.885], [8.324, 3.36, 23.272], [9.459, 6.85, 19.609], [2.908, 8.57, 19.906], [6.942, 8.372, 16.146], [1.599, 3.356, 21.886], [4.367, 8.608, 23.649], [6.846, 3.361, 21.889], [9.571, 3.368, 21.684], [4.367, 1.609, 23.649], [0.165, 6.907, 18.034], [5.734, 5.11, 22.179], [4.324, 10.362, 21.692], [2.656, 3.403, 17.999], [5.637, 6.886, 18.214], [1.599, 6.856, 21.888], [1.925, 1.604, 23.699], [9.619, 1.612, 23.638], [1.512, 1.588, 16.226], [0.486, 5.107, 22.171], [7.884, 0.035, 17.987], [7.179, 8.611, 23.7], [1.924, 5.104, 23.701], [0.207, 1.554, 19.934], [2.91, 5.185, 19.694], [5.469, 1.577, 20.077], [1.59, 1.671, 18.335], [0.489, 8.606, 22.169], [4.32, 6.862, 21.694], [5.408, 5.087, 20.062], [8.461, 8.319, 13.948], [1.091, 4.874, 15.862], [6.687, 1.618, 18.5], [0.194, 8.679, 20.005], [6.599, 8.801, 18.035], [0.489, 1.606, 22.168], [7.18, 1.609, 23.699], [5.371, 10.476, 17.99], [9.551, 2.168, 15.734], [9.283, 10.377, 19.497], [4.004, 3.427, 19.587], [1.925, 8.608, 23.7], [5.445, 8.712, 19.981], [6.848, 6.859, 21.89], [1.602, 10.357, 21.883], [1.483, 5.15, 18.153], [7.886, 3.236, 17.904], [7.97, 0.272, 13.974], [9.618, 5.112, 23.645], [9.343, 3.37, 19.508], [9.619, 8.608, 23.64], [8.325, 6.858, 23.273], [4.319, 3.365, 21.694], [9.572, 6.86, 21.684], [7.177, 5.109, 23.702], [3.07, 3.355, 23.278], [8.325, 10.358, 23.27], [5.736, 1.609, 22.178], [9.575, 10.36, 21.684], [3.071, 10.356, 23.276], [8.217, 5.239, 19.474], [6.574, 5.014, 18.303], [2.588, 10.301, 18.108], [4.116, 6.887, 19.565], [3.071, 6.856, 23.278], [5.737, 8.61, 22.177], [4.062, 10.34, 19.591], [6.566, 3.409, 14.183], [8.217, 8.408, 19.267], [1.544, 8.577, 18.436], [6.047, 5.069, 13.11], [8.195, 1.642, 19.883], [7.719, 6.889, 15.209], [0.238, 5.504, 14.17], [8.484, 2.598, 12.359], [0.175, 3.382, 18.045], [0.076, 10.351, 17.874], [2.245, 4.031, 12.449], [6.38, 9.039, 13.756], [0.732, 3.093, 15.514], [5.602, 0.822, 12.806], [7.13, 1.818, 13.261], [2.983, 1.639, 19.82], [0.594, 3.357, 10.669], [8.13, 3.795, 15.622], [2.693, 6.958, 17.937], [6.833, 4.566, 11.547], [5.405, 3.317, 18.102], [10.38, 0.575, 16.13], [10.372, 9.808, 14.917]]}, "structure_after_r2SCAN": {"cell_angstrom": [10.5, 10.5, 29.0], "elements": "O Si O O Si Si O O O O O Si O Si O Si O O Si O O O O Si Si O Si O Si O Si O O O Si Si O O Si O O O Si O Si O Si Si Si O O O Si Si O O O Si O O O O O O O Si O O O O O O O O O Hf Hf O O O O O O O O Hf O O O O O O O Hf O O O O O O Hf Hf O O O O Hf O Hf Hf O O O Hf Hf O O O O Hf O O O Hf O Hf O O O Hf Hf Hf O Hf O Hf O Hf Hf Hf Hf O O Hf Ga O Ga Ga O O O O Sm Ga O Ga O O Sm O O O Ga O", "tags": "10000011001001100010110110111100101010111001000100110000111000100000101021221112222212211222121221111221111112211112122111212222222222111122111111111111111111111111", "positions_angstrom": [[8.424, 9.381, 9.713], [5.124, 1.172, 6.319], [5.323, 3.706, 8.657], [8.865, 1.651, 6.022], [7.66, 2.62, 6.541], [10.136, 1.412, 6.992], [4.31, 5.423, 12.312], [3.9, 0.372, 10.57], [8.237, 4.099, 6.289], [4.528, 6.225, 8.663], [0.275, 6.997, 12.844], [8.641, 9.618, 8.149], [7.549, 8.554, 5.298], [0.917, 3.172, 12.219], [6.247, 6.823, 13.853], [0.167, 6.698, 8.683], [8.772, 8.165, 7.447], [3.753, 8.69, 9.124], [2.904, 10.048, 9.562], [9.89, 0.076, 7.871], [8.661, 3.588, 9.904], [4.23, 2.779, 11.685], [0.75, 8.021, 7.887], [9.737, 6.73, 11.609], [0.405, 0.387, 11.309], [2.434, 0.303, 8.183], [7.402, 8.498, 10.619], [8.304, 7.44, 11.444], [3.557, 4.24, 11.571], [3.223, 4.433, 10.01], [5.025, 7.752, 8.708], [9.002, 6.321, 5.479], [6.151, 1.707, 10.359], [10.246, 2.674, 8.021], [9.15, 9.884, 13.687], [6.013, 2.256, 8.854], [9.926, 9.99, 12.254], [3.163, 4.462, 7.26], [9.988, 2.71, 9.646], [0.181, 3.768, 13.637], [6.598, 9.394, 11.644], [3.552, 1.296, 5.939], [1.809, 5.321, 6.958], [1.051, 1.543, 12.324], [9.44, 5.14, 6.507], [1.423, 5.681, 8.511], [2.34, 0.419, 6.573], [8.245, 4.089, 11.378], [8.935, 7.883, 5.839], [7.305, 10.165, 7.425], [1.545, 9.994, 10.525], [7.063, 5.867, 16.423], [4.047, 4.688, 8.652], [1.264, 8.144, 6.338], [5.156, 1.198, 7.957], [0.493, 4.634, 6.237], [6.29, 7.782, 9.696], [4.886, 1.372, 11.342], [9.001, 5.888, 14.825], [9.471, 5.82, 7.985], [0.996, 1.225, 6.168], [10.416, 8.448, 5.434], [9.371, 5.169, 11.852], [2.024, 6.709, 6.091], [6.22, 2.295, 5.829], [6.49, 9.203, 6.376], [7.465, 2.416, 8.145], [5.609, 8.139, 7.232], [-0.016, 7.048, 10.217], [2.268, 9.375, 6.051], [9.996, 1.194, 10.235], [5.518, 10.246, 5.642], [4.13, 5.453, 23.497], [0.029, 5.435, 19.824], [6.614, 10.702, 21.73], [8.089, 3.702, 23.116], [9.258, 7.176, 19.451], [2.698, 8.896, 19.766], [6.779, 8.632, 16.043], [1.364, 3.699, 21.731], [4.132, 8.951, 23.494], [6.612, 3.703, 21.734], [9.337, 3.711, 21.529], [4.132, 1.952, 23.494], [-0.03, 7.226, 17.881], [5.5, 5.453, 22.024], [4.09, 10.704, 21.537], [2.459, 3.719, 17.87], [5.434, 7.213, 18.07], [1.365, 7.199, 21.733], [1.69, 1.947, 23.544], [9.384, 1.954, 23.483], [1.413, 1.832, 16.121], [0.251, 5.45, 22.016], [7.681, 0.363, 17.844], [6.944, 8.953, 23.545], [1.689, 5.447, 23.546], [-0.017, 1.892, 19.787], [2.706, 5.516, 19.54], [5.25, 1.92, 19.924], [1.393, 1.996, 18.216], [0.254, 8.948, 22.013], [4.086, 7.204, 21.538], [5.196, 5.422, 19.911], [8.331, 8.512, 13.905], [1.014, 5.124, 15.773], [6.487, 1.944, 18.36], [-0.015, 8.998, 19.862], [6.406, 9.122, 17.889], [0.255, 1.948, 22.013], [6.945, 1.951, 23.544], [5.169, 10.797, 17.855], [9.464, 2.393, 15.669], [9.068, 10.702, 19.342], [3.807, 3.756, 19.426], [1.69, 8.95, 23.544], [5.236, 9.043, 19.838], [6.614, 7.202, 21.734], [1.367, 10.7, 21.728], [1.293, 5.479, 17.998], [7.694, 3.552, 17.786], [7.896, 0.472, 13.895], [9.383, 5.454, 23.49], [9.133, 3.702, 19.352], [9.385, 8.951, 23.485], [8.09, 7.2, 23.117], [4.085, 3.708, 21.539], [9.337, 7.203, 21.528], [6.943, 5.452, 23.547], [2.835, 3.698, 23.123], [8.091, 10.701, 23.114], [5.502, 1.952, 22.022], [9.34, 10.703, 21.528], [2.837, 10.698, 23.12], [8.011, 5.579, 19.32], [6.379, 5.342, 18.141], [2.392, 10.623, 17.977], [3.908, 7.216, 19.403], [2.836, 7.198, 23.123], [5.503, 8.953, 22.022], [3.856, 10.669, 19.437], [6.38, 3.558, 14.025], [8.016, 8.732, 19.116], [1.344, 8.904, 18.294], [5.965, 5.243, 12.965], [7.974, 1.966, 19.75], [7.615, 7.143, 15.083], [0.165, 5.719, 14.11], [8.421, 2.8, 12.361], [-0.019, 3.715, 17.904], [-0.113, 10.648, 17.761], [2.217, 4.067, 12.45], [6.145, 9.25, 13.682], [0.637, 3.334, 15.432], [5.494, 0.936, 12.8], [7.025, 1.977, 13.139], [2.771, 1.967, 19.69], [0.554, 3.444, 10.654], [7.995, 4.022, 15.441], [2.504, 7.295, 17.785], [6.802, 4.738, 11.434], [5.205, 3.65, 17.945], [10.286, 0.807, 15.988], [10.268, 9.975, 14.856]]}, "notes_on_the_results": {"known_limit": "Where our DFT code holds a lanthanide's 4f shell in the core, it uses pslibrary's PAW files with an added f projector. That projector was set by agreement with VASP, so a repeat in VASP isn't wholly independent. "}, "run_times": ["melt and quench of 2 cells with the learned potential PET-MAD, 64 runs (164 atoms): 2,119 to 5,181 s each on 4 vCPUs (AMD EPYC, Intel Xeon).", "r²SCAN relaxation in our DFT code, 128 runs (164 atoms): 123 to 855 s each on 16 vCPUs (AMD EPYC, Intel Xeon).", "HSE06 single point in our DFT code, 4 runs (164 atoms): 440 to 937 s each on 16 vCPUs (AMD EPYC, Intel Xeon)."]}